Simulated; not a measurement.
{"formula": "Y2CrTcSi2C", "space_group": "Cm", "property": "Bader charges", "method": {"name": "r²SCAN, with Bader's analysis of the density", "program": "our DFT code", "known_error": "In our tests on over 100 crystals, our DFT code's and VASP's mean charges of an element differed by 0.01 e in the median, and by about 0.3 e at most, in perchlorates, where our DFT code's match a calculation with all the electrons."}, "notes": ["Sites are numbered by element in the order of the structure's list, and are given only where an element's atoms differ by 0.05 e or more.", "A Bader charge is not an oxidation state: in a salt it's usually smaller, and in an alloy it also counts how the atoms share the space.", "Our own script averages the atoms' charges, and gives any maximum of the density on a bond between two like atoms of a non-metal or metalloid to those atoms.", "Electrons between the atoms, as in an electride, count as an atom's unless the density has a maximum there.", "The remaining notes are on the crystal's structure and ground state.", "r²SCAN puts the magnetic metals Cr, Fe and Co too low in energy beside many of their compounds, so one that has been made can seem unstable, most of all where that element is among its competing phases.", "r²SCAN can give a metal moments that are too large, or that the real one lacks, and can choose the wrong order."], "values": {"mean_charges_e": {"Y": 1.71, "Cr": 0.61, "Tc": -0.4, "Si": -0.99, "C": -1.65}, "charges_of_unlike_sites_e": {"Si1": -0.86, "Si2": -1.13}, "mean_basin_volumes_Å3": {"Y": 14.9, "Cr": 12.2, "Tc": 18.9, "Si": 20.9, "C": 14.2}}, "structure": {"cell": {"a": 10.796, "b": 3.883, "c": 6.959, "beta": 126.71}, "sites": [["Y", "2a", 0, 0, 0], ["Y", "2a", 0.1409, 0, 0.5915], ["Cr", "2a", 0.3659, 0, 0.212], ["Tc", "2a", 0.7758, 0, 0.3835], ["Si", "2a", 0.4283, 0, 0.614], ["Si", "2a", 0.7118, 0, 0.9792], ["C", "2a", 0.5668, 0, 0.295]], "relaxed_in": "r²SCAN", "starting_structure": "a calculated one from the Open Quantum Materials Database"}, "ground_state": {"method": "r²SCAN", "program": "our DFT code", "energy_above_hull_meV_per_atom": 12, "magnetic_order": "antiferromagnetic"}, "run_times": {"this_property": ["Our DFT code, r²SCAN single point with Bader charges (14 atoms, 576 k-points, spin-polarised): 4.6 min on 16 vCPUs (Intel Xeon)."]}}